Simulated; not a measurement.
{"formula": "Cs2TcIBr5", "space_group": "I4mm", "property": "magnetocrystalline anisotropy and orbital moments", "method": {"name": "r²SCAN with spin–orbit coupling, in the projected form, by second variation", "program": "dft", "known_error": "On insulators with first-row d³ or high-spin d⁵ ions in our tests, it missed the measured anisotropy by up to 0.35 meV per magnetic atom. On eight of those in the DFT code, second variation missed by up to 0.13 meV, which was half of that crystal's measured value, and gave the wrong sign for one with a tiny anisotropy. r²SCAN has no unique form for spins that can tilt. On 60 random magnets with small cells, in the DFT code but with older PAW data and coarser k-meshes, the spin–orbit part in its multicollinear form, which we trust less, differed from the projected form's by a median of 21%, and had the other sign for 6. In the projected form, second variation came within 10% of self-consistent runs for 56 of the 58 of those that had both."}, "notes": ["In the calculated order, spins are opposed in all of the Tc–Tc pairs at 7.60 Å and in none at 7.68 Å. The real crystal's pattern can be another.", "With 4d and 5d ions we have set three insulators against measurements, whose sizes are uncertain by a factor of two or three. For SrRu₂O₆ and NaOsO₃ r²SCAN gave the measured easy axis, but a smaller size, by up to about five times, or fifteen with canting left out. For (NH₄)₂ReF₆, with rubidium standing in for its ammonium, it gave about twice the size that a powder's susceptibility suggests, and the other sign.", "The anisotropy is for 0 K, and includes the dipolar energy. We haven't tested the orbital moments against measurements.", "An element's sites are numbered as they come in the structure.", "The remaining notes are on the crystal's structure and ground state.", "Without a U, the gap in r²SCAN+rVV10 of a compound with moments on an open d shell can be several times too narrow.", "With spin–orbit coupling a gap in r²SCAN+rVV10 is usually too narrow, so it needn't be nearer the real one than the gap without.", "r²SCAN+rVV10 can choose the wrong magnetic order, or give one to a crystal that really has none."], "structure": {"cell": {"a": 7.685, "c": 10.621}, "sites": [["Cs", "4b", 0, 0.5, 0], ["Tc", "2a", 0, 0, 0.2507], ["I", "2a", 0, 0, -0.0058], ["Br", "2a", 0, 0, 0.4899], ["Br", "8c", 0.2325, 0.2325, 0.2495]], "relaxed_in": "r²SCAN+rVV10", "starting_structure": "a calculated one from the Alexandria database"}, "values": {"anisotropy_constant_MJ_per_m3": -0.5, "anisotropy_energy_meV_per_magnetic_atom": -0.98, "easy_plane_at_right_angles_to": "c", "direction_is_clear_of_the_known_error": true, "orbital_moments_μB": {"spins along c": {"Tc": 0.023, "Br1": 0.006, "Br2": 0.002}, "spins along a": {"Tc": 0.053, "Br1": -0.001, "Br2": 0.004}}}, "ground_state": {"method": "r²SCAN+rVV10", "program": "dft", "energy_above_hull_meV_per_atom": 6, "magnetic_order": "antiferromagnetic"}, "notes_on_the_results": {"notes": ["Spin–orbit coupling is added to the collinear state by second variation. In r²SCAN the spin moments within atomic spheres are Tc ±2.22, Br1 ±0.03, Br2 ±0.03 μB. Without spin–orbit coupling, and on a rough k-mesh, the gap is about 1.6 eV.", "The spins lie in the plane at right angles to c. Along c they cost 0.98 meV per magnetic atom more, so K = −0.50 MJ/m³.", "In meV per magnetic atom, the energy along a less that along c is made of −0.97 from spin–orbit coupling in second variation and −0.01 from the dipolar fields between the atoms (without a sample's shape). Half the change in each element's spin–orbit energy is Cs +0.01, Tc −0.06, I −1.12, Br +0.23. That splits what two elements cause together equally between them, and would add up to the first part if second order were exact.", "Orbital moments are means over a site's atoms, projected on orthogonalised (Löwdin) atomic orbitals, in second variation, and positive where parallel to the atom's spin.", "The dipolar part is summed over the spin density of the run without spin–orbit coupling. It leaves out each atom's field on itself, taking an atom to be all the points that lie nearest to it. With touching spheres as the atoms, it would be +0.00 meV per magnetic atom, in place of −0.01.", "In its projected form, r²SCAN sees the spin density only along the direction that is being tested, so a tilt of the spins away from that direction has no exchange field.", "The finest k-mesh has 216 points, with a smearing of 0.05 eV. The directions are compared by their free energies at that smearing. The PAW data and the cutoff, of 528 eV, are the defaults of the DFT code."]}, "run_times": {"this_property": ["r²SCAN single point (18 atoms, 3×3×3 k-mesh, spin-polarised): 15 s on 8 vCPUs (Intel Xeon).", "NumPy and SciPy, dipolar sum over the spin density: 12 s on 8 vCPUs (Intel Xeon).", "r²SCAN single point with force-theorem magnetic anisotropy, continued from the converged state (18 atoms, 3×3×3 k-mesh, 6×6×6 k-mesh for the non-self-consistent bands, spin-polarised): 2.4 min on 8 vCPUs (Intel Xeon).", "Together these used 22 vCPU-minutes."]}}